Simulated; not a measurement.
{"formula": "Nb2VRu5B2", "space_group": "P4/mbm", "property": "relaxed structure and formation energy", "method": {"name": "r²SCAN", "program": "dft", "known_error": "On alloys and other crystals with few anions or none in our tests, it missed measured formation enthalpies by 0.05 eV per atom and volumes by 1.5% on average. Its competing phases and elements may have used any of our builds. Put on one zero, their energies agreed within 0.13 meV per atom in nine of ten, but about one magnetic run in fifty ended in another state."}, "notes": ["A learned potential took the relaxation's first steps, and DFT finished it. No distortion of lower symmetry was looked for, except any that an order of spins or orbitals brings, so the crystal may be unstable against one.", "The hull is built from a list of measured and predicted phases of these elements, in the same method. Most of those were relaxed by a learned potential and then loosely by DFT, which in a few left the potential's cell as it was.", "In our tests the cohesive energies of 22 transition metals missed by 0.4 eV per atom on average, and a compound carries its elements' errors in proportion.", "The states at the Fermi level are averaged over about 0.1 eV.", "A label such as Ru1 counts that element's sites, in the structure's order.", "Our list of phases has no other structure of this formula, so none was compared."], "values": {"formation_energy_eV_per_atom": -0.553, "energy_above_hull_meV_per_atom": 0, "cohesive_energy_eV_per_atom": 6.69, "band_gap_eV": 0.0, "states_at_fermi_level_per_eV_per_atom": 0.23, "unenhanced_sommerfeld_coefficient_mJ_per_K2_per_mol_of_atoms": 0.53, "density_g_per_cm3": 9.96, "volume_Å3_per_atom": 12.73, "magnetic_order": "none", "dimensions_of_bonding": 3, "is_polar": false, "nearest_neighbours_Å": {"Ru–B": 2.17, "V–Ru": 2.55, "Nb–B": 2.63}, "neighbours": {"Nb": "3 B (1 at 2.63 and 2 at 2.83 Å), 10 Ru (2 at 2.75, 4 at 2.80 and 4 at 2.91 Å), 2 Nb at 2.95 Å and 2 V at 3.42 Å", "V": "8 Ru at 2.55 Å, 2 V at 2.95 Å and 4 Nb at 3.42 Å", "Ru1": "4 B at 2.19 Å, 6 Ru (4 at 2.74 and 2 at 2.95 Å) and 4 Nb at 2.75 Å", "Ru2": "2 B at 2.17 Å (86° apart), 2 V at 2.55 Å, 6 Ru (1 at 2.74, 1 at 2.85 and 4 at 2.95 Å) and 4 Nb (2 at 2.80 and 2 at 2.91 Å)", "B": "6 Ru (4 at 2.17 and 2 at 2.19 Å) and 3 Nb (1 at 2.63 and 2 at 2.83 Å)"}, "lowest_mixture_of_other_formulas": [{"formula": "Nb3Ru5B2", "space_group": "P4/mbm", "share_of_atoms": 0.667, "formation_energy_eV_per_atom": -0.517, "structure_is_from": "the Materials Project"}, {"formula": "VB", "space_group": "Cmcm", "share_of_atoms": 0.133, "formation_energy_eV_per_atom": -0.917, "structure_is_from": "the Materials Project"}, {"formula": "Ru", "share_of_atoms": 0.111}, {"formula": "V3Ru5", "space_group": "Pbam", "share_of_atoms": 0.089, "formation_energy_eV_per_atom": -0.29, "structure_is_by_analogy": true}], "energy_above_that_mixture_meV_per_atom": -60}, "structure": {"cell": {"a": 9.284, "c": 2.953}, "sites": [["Nb", "4g", 0.1767, 0.6767, 0], ["V", "2a", 0, 0, 0], ["Ru", "2c", 0, 0.5, 0.5], ["Ru", "8j", 0.0698, 0.2133, 0.5], ["B", "4g", 0.3766, 0.8766, 0]], "relaxed_in": "r²SCAN", "before_relaxation": {"source": "a calculated one from the Alexandria database", "space_group": "P4/mbm", "cell": {"a": 9.353, "c": 2.976}, "sites": [["Nb", "4g", 0.1768, 0.6768, 0], ["V", "2a", 0, 0, 0], ["Ru", "2c", 0, 0.5, 0.5], ["Ru", "8j", 0.0695, 0.2137, 0.5], ["B", "4g", 0.3766, 0.8766, 0]]}}, "notes_on_the_results": {"notes": ["The formation energy is relative to bcc Nb, bcc V, hcp Ru and α-rhombohedral B.", "The relaxed crystal is itself among the listed phases, one from Alexandria.", "No lower state came from starting with parallel or opposed spins.", "Its electrons could fill whole bands, but these overlap the next by at least 1.51 eV."]}, "run_times": {"relaxation_and_ground_state": ["The learned potential PET-OMat, first guess at the structure, which DFT may not use (20 atoms): 7 s on 4 vCPUs (AMD EPYC).", "r²SCAN single point, 7 runs (20 atoms): from 12 s (144 k-points, light settings) to 63 s (126 k-points, spin-polarised, light settings) on 4 vCPUs, summing to 3.1 min.", "r²SCAN single point, 5 runs: from 9 s (20 atoms, 126 k-points, spin-polarised, light settings) to 19 s (40 atoms, 72 k-points, spin-polarised, light settings) on 16 vCPUs, summing to 74 s.", "r²SCAN relaxation (20 atoms, 144 k-points, 5 steps): 12 s on 16 vCPUs (AMD EPYC).", "r²SCAN single point with band energies (20 atoms, 162 k-points, bands at 114 k-points): 14 s on 16 vCPUs (AMD EPYC).", "Together these used 39 vCPU-minutes."]}}